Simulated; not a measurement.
{"formula": "Zn2Si2As3P", "space_group": "C2", "property": "point defect", "of": {"defect": "Eu on Zn's site"}, "method": {"name": "HSE06 supercell at one k-point, with the atoms held where r²SCAN left them after a search in PBEsol, and corrected for its size", "program": "VASP 6.6.1, with our DFT code for the band gap and the permittivities, and pydefect 0.10.1 for the correction", "known_error": "Levels of a 4f shell weren't checked against measurement, but in r²SCAN Eu's lay 1.1 and 2.9 eV nearer the valence band, in two crystals, than an empirical model of spectra puts them."}, "notes": ["Charges from +3 to −3 were calculated, in a supercell of 48 atoms whose images lie 10.3 Å apart. There, at one mean-value k-point, away from Γ, VASP relaxed 26 defect structures with PBEsol, and then, with r²SCAN, the best at each charge that the defect held. A relaxation stops, often at its first step in the second functional, once it is predicted to gain under 4 meV more in the first or 8 meV in the second, and that gain is counted. One that runs out of steps may have up to 50 meV left. The size correction (after Kumagai and Oba) uses a static permittivity of 12.2 to 12.3 by axis.", "Each charge's spin was set by Hund's rule.", "The remaining notes are on the crystal's structure and ground state.", "The gap in r²SCAN is typically 20 to 30% too narrow, by our tests."], "caution": "Some of these results are doubtful; see the notes after them.", "structure": {"cell": {"a": 12.112, "b": 5.557, "c": 5.537, "beta": 116.85}, "sites": [["Zn", "4c", 0.1212, 0, 0.8621], ["Si", "4c", 0.1232, 0.514, 0.3786], ["As", "2a", 0, 0.2726, 0], ["As", "4c", 0.2499, 0.7599, 0.2611], ["P", "2b", 0, 0.74, 0.5]], "relaxed_in": "r²SCAN", "starting_structure": "a calculated one from the Materials Project"}, "values": {"stable_charges": null, "transition_levels": null}, "ground_state": {"method": "r²SCAN", "program": "our DFT code", "energy_above_hull_meV_per_atom": 4, "magnetic_order": "none"}, "notes_on_the_results": {"notes": ["VASP then ran HSE06 on four of the defect's structures and on the perfect cell, with the atoms held. Those are the states that were stable in r²SCAN or might become so, and the hybrid hasn't tested any other charge. The valence-band top is the perfect cell's highest level, moved by r²SCAN's step from its k-point to the true top, and the gap of 1.8 eV is HSE06's by our DFT code.", "Its levels in HSE06 aren't settled, since not every run finished soundly.", "Counting from the valence-band top, the study from r²SCAN's energies, in the same gap, has (+1/0) at 0.47 eV.", "These further numbers aren't settled. By HSE06's own states, at 0, −1 and −2, the charge is 0 throughout the gap."]}, "run_times": {"this_property": ["Our DFT code, r²SCAN single point (8 atoms, 60 k-points): 9 s on 4 vCPUs (AMD EPYC).", "Our DFT code, HSE06 single point with band energies (8 atoms, 5×5×5 k-mesh, bands at 3 k-points): 1.8 min on 16 vCPUs (AMD EPYC).", "Our DFT code, r²SCAN single point with band energies (8 atoms, 135 k-points, bands at 4 k-points): 13 s on 4 vCPUs (AMD EPYC).", "Our DFT code, r²SCAN DFPT Γ-point phonons, permittivity and Born charges with their ground state (8 atoms, 128 k-points, 9×9×9 k-mesh for the density and further k-points of its own for the field's response): 88 s on 16 vCPUs (AMD EPYC).", "pydefect, finite-size charge corrections, 31 runs: 1 to 3 s each on 4 vCPUs, summing to 72 s.", "Its runs, timed or not, include those on the perfect crystal, and the semilocal search for the defect's structures."]}}